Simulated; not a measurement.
{"formula": "Ba4SbAsO", "space_group": "Cmcm", "property": "orbital make-up of the electronic states", "method": {"name": "r²SCAN+rVV10, with Löwdin's projections of the states", "program": "our DFT code", "known_error": "In our tests on 61 crystals, our DFT code and VASP agreed within 0.05 eV on a centre and 1 point on a share nine times in ten, but another choice of orbitals often changes a share by 10 to 60% of itself, and typically moves a centre by 0.1 eV, or by 0.3 for an early metal's d and 0.7 for a metal's p."}, "notes": ["Our DFT code projects the states on free atoms' orbitals, made orthogonal by Löwdin's method, and our own script averages over energy, so counts and shares are approximate.", "A shell's centre is the mean energy of the middle 80% of its filled states, over all its element's atoms, and its marks are the means around their 10% and 90% points. Its count includes its share of the bonds, so a formally empty shell has one too.", "What a shell has below the lowest energy that is counted, as in the 2s bands of N, O and F, is left out, so its count can be short.", "Energies are from the valence-band top, and states are counted down to −12 eV, or −17 for Ba 5p, Sb 5s and As 4s. A shell may have gaps between its marks, so its centre is a mean and needn't be a level. Weight in a distant band can pull a mark far out, and the centre too.", "The shares of the highest filled and the lowest empty state are means over any states that are degenerate with them. Those within 0.3 eV can differ, since a flatter band nearby can outweigh that state.", "The rest of the states lies in shells that aren't named, such as most elements' outer s, or in no orbital, as between the atoms. Most metals' empty p shells aren't projected on, so their neighbours' counts and shares take in part of that weight.", "The empty d shell of Ba is projected on for the shares, and not for the counts.", "The d shell of Ba is wide enough to take in part of the neighbours' states, so its weight in the filled states can be too high.", "These states are calculated without spin–orbit coupling, which would split Ba 5p and Sb 5p.", "The remaining notes are on the crystal's structure and ground state.", "Without spin–orbit coupling, a narrow gap in r²SCAN+rVV10 of a compound of Sb, Te, Hg or Tl can be too wide as well as too narrow.", "With spin–orbit coupling a gap in r²SCAN+rVV10 is usually too narrow, so it needn't be nearer the real one than the gap without."], "values": {"filled_shells": {"Ba 5p": {"electrons_per_atom": 5.9, "centre_eV": -13.26, "lower_mark_eV": -13.8, "upper_mark_eV": -12.5}, "Sb 5s": {"electrons_per_atom": 1.8, "centre_eV": -7.74, "lower_mark_eV": -8.0, "upper_mark_eV": -7.6}, "Sb 5p": {"electrons_per_atom": 4.9, "centre_eV": -0.94, "lower_mark_eV": -1.6, "upper_mark_eV": -0.4}, "As 4s": {"electrons_per_atom": 1.8, "centre_eV": -8.89, "lower_mark_eV": -9.2, "upper_mark_eV": -8.8}, "As 4p": {"electrons_per_atom": 4.8, "centre_eV": -0.9, "lower_mark_eV": -1.5, "upper_mark_eV": -0.5}, "O 2p": {"electrons_per_atom": 5.3, "centre_eV": -2.79, "lower_mark_eV": -3.4, "upper_mark_eV": -1.9}}, "shares_within_0.3_eV_of_the_valence_band_top_percent": {"Sb 5p": 49, "As 4p": 33, "Ba 5d": 12, "O 2p": 1, "the rest": 5}, "shares_within_0.3_eV_of_the_conduction_band_bottom_percent": {"Ba 5d": 90, "Sb 5p": 3, "As 4p": 3, "the rest": 4}, "shares_of_the_highest_filled_state_percent": {"As 4p": 51, "Sb 5p": 44, "the rest": 5}, "shares_of_the_lowest_empty_state_percent": {"Ba 5d": 96, "the rest": 4}}, "structure": {"cell": {"a": 7.315, "b": 17.882, "c": 7.348}, "sites": [["Ba", "4c", 0, 0.0669, 0.25], ["Ba", "4c", 0, 0.4161, 0.25], ["Ba", "8d", 0.25, 0.25, 0], ["Sb", "4c", 0, 0.6104, 0.25], ["As", "4c", 0, 0.8834, 0.25], ["O", "4c", 0, 0.2621, 0.25]], "relaxed_in": "r²SCAN+rVV10", "starting_structure": "a calculated one from the Alexandria database"}, "ground_state": {"method": "r²SCAN+rVV10", "program": "our DFT code", "energy_above_hull_meV_per_atom": 14, "magnetic_order": "none"}, "notes_on_the_results": {"notes": ["The highest energy at which Ba 5p holds most of the states is −12.21 eV, and the next band begins 3.05 eV above that.", "The remaining notes are on the crystal's structure and ground state.", "The crystal lies 14 meV per atom above another structure of this formula, one from OQMD in space group I4mm."]}, "run_times": {"this_property": ["Our DFT code, r²SCAN+rVV10 single point with density of states, 2 runs (14 atoms, 4×4×4 k-mesh, 8×8×8 k-mesh for the density of states): 45 to 47 s each on 16 vCPUs (AMD EPYC).", "Of these, the runs added for the analysis of the shells (methods run: r²SCAN+rVV10) used 12 vCPU-minutes.", "Of these, the runs added for the analysis of the band edges (methods run: r²SCAN+rVV10) used 13 vCPU-minutes.", "A calculation may also rest on runs that weren't added for it."]}}